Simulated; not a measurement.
{"formula": "VWCrRh9", "space_group": "R3m", "property": "orbital make-up of the electronic states", "method": {"name": "r²SCAN, with Löwdin's projections of the states", "program": "our DFT code", "known_error": "In our tests on 61 crystals, our DFT code and VASP agreed within 0.05 eV on a centre and 1 point on a share nine times in ten, but another choice of orbitals often changes a share by 10 to 60% of itself, and typically moves a centre by 0.1 eV, or by 0.3 for an early metal's d and 0.7 for a metal's p."}, "notes": ["Our DFT code projects the states on free atoms' orbitals, made orthogonal by Löwdin's method, and our own script averages over energy, so counts and shares are approximate.", "A shell's centre is the mean energy of the middle 80% of its filled states, over all its element's atoms, and its marks are the means around their 10% and 90% points. Its count includes its share of the bonds, so a formally empty shell has one too.", "Energies are from the Fermi level, and states are counted down to −12 eV, or −17 for V 3d, W 5d and Cr 3d. A shell may have gaps between its marks, so its centre is a mean and needn't be a level. Weight in a distant band can pull a mark far out, and the centre too.", "Densities of states are of both spins, and are converged to about 5%, except beside narrow peaks and in dips. Those at the Fermi level are averaged over about 0.1 eV, so beside a steep edge they take in its tail.", "The rest of the states lies in shells that aren't named, such as most elements' outer s, or in no orbital, as between the atoms. Most metals' empty p shells aren't projected on, so their neighbours' counts and shares take in part of that weight.", "These states are calculated without spin–orbit coupling, which would split W 5d.", "The remaining notes are on the crystal's structure and ground state.", "r²SCAN puts the magnetic metals Cr, Fe and Co too low in energy beside many of their compounds, so one that has been made can seem unstable, most of all where that element is among its competing phases.", "r²SCAN can give a metal moments that are too large, or that the real one lacks, and can choose the wrong order."], "values": {"filled_shells": {"V 3d": {"electrons_per_atom": 3.7, "centre_eV": -2.35, "lower_mark_eV": -5.0, "upper_mark_eV": -0.6}, "W 5d": {"electrons_per_atom": 4.7, "centre_eV": -3.52, "lower_mark_eV": -5.8, "upper_mark_eV": -0.9}, "Cr 3d": {"electrons_per_atom": 4.9, "centre_eV": -2.22, "lower_mark_eV": -4.9, "upper_mark_eV": -0.4}, "Rh 4d": {"electrons_per_atom": 8.2, "centre_eV": -3.22, "lower_mark_eV": -5.5, "upper_mark_eV": -0.9}}, "states_at_the_fermi_level_per_eV_per_atom": 0.71, "mean_states_per_eV_per_atom_in_ranges_from_the_fermi_level": {"−1.5 to 0 eV": 1.06, "−0.3 to 0 eV": 0.79, "0 to 0.3 eV": 0.8, "0 to 1.5 eV": 0.99}, "shares_at_the_fermi_level_percent": {"Rh 4d": 67, "Cr 3d": 14, "V 3d": 6, "W 5d": 4, "the rest": 9}, "states_at_the_fermi_level_per_eV_per_atom_of_its_element": {"V 3d": 0.48, "W 5d": 0.38, "Cr 3d": 1.23, "Rh 4d": 0.64}}, "structure": {"cell": {"a": 5.398, "c": 19.559}, "sites": [["V", "3a", 0, 0, 0], ["W", "3a", 0, 0, 0.2186], ["Cr", "3a", 0, 0, 0.7796], ["Rh", "9b", 0.1679, 0.8321, 0.109], ["Rh", "9b", 0.1662, 0.8338, 0.3311], ["Rh", "9b", 0.1678, 0.8322, 0.5552]], "relaxed_in": "r²SCAN", "starting_structure": "a calculated one, made by putting other elements into a structure from the Materials Project or the Crystallography Open Database and relaxing it with the learned potential PET-OMat"}, "ground_state": {"method": "r²SCAN", "program": "our DFT code", "energy_above_hull_meV_per_atom": 17, "magnetic_order": "ferrimagnetic"}, "notes_on_the_results": {"notes": ["Within 1.5 eV of the Fermi level the density of states, per eV and atom and averaged over about 0.1 eV, is highest (1.44) at −1.15 eV. Within 1.5 eV of the Fermi level it is lowest (0.71) at the Fermi level."]}, "run_times": {"this_property": ["Our DFT code, r²SCAN single point with density of states (12 atoms, 8×8×8 k-mesh, 15×15×15 k-mesh for the density of states, spin-polarised): 2.6 min on 16 vCPUs (AMD EPYC)."]}}